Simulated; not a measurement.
{"formula": "NaFeP2O6F2", "space_group": "P2_1/c", "property": "effective masses", "method": {"name": "r²SCAN+U without spin–orbit coupling or phonons, as the bare bands' conductivity masses, averaged over each edge's carriers at 300 K", "program": "The DFT code and BoltzTraP2 26.3.1"}, "notes": ["A carrier's mass is the harmonic mean over directions.", "The distance to the next band is the least at one k-point, among the states within 0.1 eV of the edge.", "The moments are held in their order, which a real crystal may have lost at 300 K. Another order, even of nearly the same energy, can halve or double a heavy mass.", "Values are capped at 50 mₑ. A heavier mass is only rough, and the interpolation's noise can make it far too light.", "These masses can depend strongly on the U, and with the same U two codes differed by a quarter in one of our tests. Real carriers in such a crystal may hop as small polarons, which are left out.", "The remaining notes are on the crystal's structure and ground state.", "In our tests on oxides, the gap in r²SCAN with a U missed measured ones by 0.5 eV on average, and was about as often too wide as too narrow.", "r²SCAN+U can choose the wrong magnetic order, or give one to a crystal that really has none."], "caution": "Some of these results are doubtful; see the notes after them.", "structure": {"cell": {"a": 6.473, "b": 14.155, "c": 6.507, "beta": 95.61}, "sites": [["Na", "4e", 0.1874, 0.0788, 0.0048], ["Fe", "4e", 0.2306, 0.6077, 0.8605], ["P", "4e", 0.2545, 0.1068, 0.5228], ["P", "4e", 0.2726, 0.6541, 0.3648], ["O", "4e", 0.0836, 0.1001, 0.6649], ["O", "4e", 0.1903, 0.596, 0.5366], ["O", "4e", 0.1997, 0.7456, 0.8537], ["O", "4e", 0.2408, 0.0348, 0.349], ["O", "4e", 0.2472, 0.6004, 0.1643], ["O", "4e", 0.4638, 0.1146, 0.6457], ["F", "4e", 0.2173, 0.2025, 0.403], ["F", "4e", 0.4856, 0.1596, 0.0763]], "relaxed_in": "r²SCAN+U (U = 2.5 eV on Fe)", "starting_structure": "a calculated one from the Materials Project"}, "values": {"electron_mass_mₑ": "over 50", "electron_masses_by_direction_mₑ": {"along b": "over 50", "at 2° from [101]": "over 50", "at 2° from [10−1]": "over 50"}, "electron_density_of_states_mass_mₑ": 26, "effective_density_of_conduction_states_at_300_K_per_cm3": 3.3e+21, "distance_to_the_next_conduction_band_of_its_spin_eV": 0.0, "hole_mass_mₑ": 21, "hole_masses_by_direction_mₑ": {"at 2° from a": 8.3, "at 2° from the normal to the ab plane": "over 50", "along b": "over 50"}, "hole_density_of_states_mass_mₑ": 15, "effective_density_of_valence_states_at_300_K_per_cm3": 1.4e+21, "distance_to_the_next_valence_band_of_its_spin_eV": 0.0}, "ground_state": {"method": "r²SCAN+U", "program": "dft", "energy_above_hull_meV_per_atom": 0, "magnetic_order": "antiferromagnetic"}, "notes_on_the_results": {"notes": ["Electrons: 760 mₑ along b, 2000 at 2° from [101] and 4400 at 2° from [10−1], with a harmonic mean of 1500. Their density-of-states mass, with all bands and valleys, is 25.7 mₑ. At the edge's own wavevector, the next band of its spin lies 0.01 eV higher. Among the states within 0.1 eV of the edge, that vertical distance falls to zero.", "Holes: 8.33 mₑ at 2° from a, 63 at 2° from the normal to the ab plane and 230 along b, with a harmonic mean of 21.4. Their density-of-states mass, with all bands and valleys, is 14.7 mₑ. Two bands of one spin meet at the edge, to within 5 meV.", "The magnetic cell is twice as large as the crystal's primitive cell. That folds the bands, so the next band can be the same one, brought from another wavevector."], "on_the_method": {"known_error": "We have no test on magnets or on bands as narrow as its electrons' and holes', whose masses depend strongly on the functional and the U, and whose real carriers often hop as small polarons."}}, "run_times": {"this_property": ["r²SCAN+U single point with band energies, 9 runs (96 atoms, 36 k-points, spin-polarised): from 2.9 min (bands at 12 k-points) to 12 min (bands at 108 k-points) on 16 vCPUs (AMD EPYC), summing to 89 min.", "BoltzTraP2, band interpolation and Boltzmann transport (96 atoms, 50 bands, 131 irreducible k-points): 7 s on 4 vCPUs (AMD EPYC).", "Together these used 24 vCPU-hours."]}}